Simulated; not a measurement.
{"material": "amorphous As₂₆Sb₁₈Ge₁₄Se₄₂", "family": "selector and phase-change alloys", "design": {"base": "Se", "second": "Sb", "second_percent": 18, "third": "Ge", "third_percent": 14, "fourth": "As", "fourth_percent": 26}, "nominal_atomic_percent": {"As": 26.0, "Ge": 14.0, "Sb": 18.0, "Se": 42.0}, "method": "One cell of this glass, which learned potentials quenched from the melt and DFT then relaxed. One cell's values scatter about the glass's. The melts were cooled under a load, which was chosen to bring six trial glasses near their measured densities. So fast a quench leaves more disorder than a real glass has, and the composition may really crystallise or unmix. VASP then calculated the cells in r²SCAN+rVV10 at one k-point, without spin. A cell counts as relaxed if no force is over 0.15 eV/Å. A learned potential proposes how the ions follow a strain or a field, and directions in which it slides are pinned. That can leave one cell's modulus a fifth too high. The moduli are Voigt's averages, an upper bound. Neighbours are counted within 0.4 Å of the sum of their covalent radii but not across four-membered rings, and their means are over the atoms. The mean bond length averages each kind of bond's median. The formation energy is from the elements' crystals and molecules, whose runs had their own cutoff and k-meshes, with no correction. The electrons' responses are plain r²SCAN's. The spectrum is of independent electrons on a finer mesh, with the empty bands raised by HSE06's shift. Tauc's line is fitted where α is 100,000 to 400,000 per cm. The index is at 1550 nm, from that spectrum alone. The index leaves out the defects' absorption, below the Tauc gap or under 0.25 eV in r²SCAN. A nearly gapless cell's index can be a fifth from the others'.", "check_against_measurements": {"summary": "Against measurements on chalcogenide films and glasses, this method's mean error, and its root-mean-square error in a change, were: density 3% low and 4% (32 cases, and 1 with no value); Young's modulus 14% low and 20% (32 cases); index 7% high and 11% (18 cases); dielectric constant κ 4% high and 24% (8 cases, and 2 with no value); Tauc gap 22% low and 29% (27 cases). Over amorphous materials of all sorts, they were 1% high and 2% for 50 bond lengths, and 1% high and 13% for 53 coordination numbers. Between like materials the Tauc gap did no better than predicting no change. There were too few cases to judge dielectric constant κ. No formation energy or thermal conductivity was compared.", "properties": {"density": {"bar": "met", "least_change_taken_as_resolved": "10%"}, "Young's modulus": {"bar": "missed, with an error in a change of 20%, against a bar of 13% and 44% for predicting no change", "least_change_taken_as_resolved": "22%"}, "refractive index": {"bar": "missed, with an error in a change of 11%, against a bar of 3.5% and 22% for predicting no change", "least_change_taken_as_resolved": "13%"}, "mean bond length": {"bar": "missed, with an error in a change of 2.7% among films, against a bar of 2% and 22% for predicting no change", "least_change_taken_as_resolved": "4%"}, "mean coordination number": {"bar": "missed, with an error in a change of 13% (15% among films), against a bar of 10% and 69% for predicting no change", "least_change_taken_as_resolved": "17%"}}, "failed": {"Tauc gap, between like materials": "an error in a change of 29%, against a bar of 9% and 24% for predicting no change"}}, "atoms_in_the_cell": {"As": 26, "Ge": 14, "Sb": 18, "Se": 42}, "density_g_per_cm3": 4.892, "youngs_modulus_gpa": 25.525, "mean_coordination": 2.74, "mean_bond_length_angstrom": 2.526, "formation_energy_ev_per_atom": -0.075, "refractive_index": 3.576, "tauc_gap_ev": 0.867, "bulk_modulus_gpa": 18.48, "shear_modulus_gpa": 10.051, "electronic_dielectric_constant": 11.295, "hse06_gap_between_levels_at_gamma_ev": 0.797, "failures": [], "structure_from_the_learned_potential": {"cubic_cell_side_angstrom": 14.184, "positions_angstrom": {"As": [[5.946, 13.476, 5.617], [9.51, 1.837, 8.59], [9.179, 11.439, 5.656], [12.789, 12.087, 6.808], [0.748, 13.175, 6.034], [8.352, 12.683, 7.592], [4.341, 14.178, 3.857], [7.666, 3.442, 8.563], [11.919, 0.199, 7.332], [14.026, 1.256, 6.546], [12.864, 0.099, 12.459], [0.442, 2.15, 0.264], [7.228, 11.909, 4.2], [9.507, 10.557, 13.539], [0.072, 13.676, 3.682], [11.431, 2.297, 4.209], [12.7, 10.79, 10.917], [10.54, 0.305, 5.274], [5.899, 12.382, 7.95], [13.847, 12.041, 12.725], [8.119, 5.09, 1.166], [11.151, 12.529, 10.115], [10.497, 13.621, 12.21], [13.203, 8.872, 14.18], [12.993, 11.209, 0.703], [11.184, 3.503, 7.857]], "Ge": [[5.105, 5.148, 8.569], [1.811, 6.776, 9.046], [7.724, 13.666, 2.49], [7.286, 2.79, 13.338], [6.205, 2.438, 10.21], [2.325, 4.275, 1.928], [0.985, 5.842, 12.361], [0.384, 3.5, 9.579], [9.614, 1.455, 11.056], [8.168, 8.692, 0.122], [9.131, 11.291, 9.418], [8.553, 6.535, 3.158], [3.348, 10.044, 8.926], [5.075, 6.095, 3.076]], "Sb": [[4.644, 2.565, 6.957], [10.974, 6.041, 4.206], [11.268, 9.01, 12.294], [8.254, 5.413, 10.262], [0.996, 11.452, 2.494], [4.978, 10.984, 1.467], [11.951, 12.433, 4.299], [8.786, 8.821, 6.39], [2.003, 4.619, 6.001], [9.668, 3.809, 5.608], [2.226, 8.675, 5.252], [9.992, 2.082, 1.93], [4.132, 12.431, 11.976], [2.667, 0.719, 0.607], [6.644, 8.809, 10.947], [11.84, 5.61, 11.414], [1.402, 6.793, 1.453], [10.562, 10.582, 1.839]], "Se": [[9.912, 13.642, 1.557], [2.93, 0.515, 12.201], [5.836, 4.198, 11.773], [7.531, 1.837, 2.813], [2.937, 11.275, 14.024], [7.107, 11.389, 10.744], [3.553, 3.154, 0.228], [6.77, 6.139, 4.717], [3.656, 11.864, 3.791], [2.539, 12.042, 9.913], [7.277, 0.738, 11.532], [13.928, 7.206, 10.82], [2.962, 1.07, 5.479], [9.771, 9.101, 8.81], [4.037, 8.54, 10.626], [12.671, 3.186, 10.941], [0.728, 6.553, 4.818], [0.08, 9.768, 4.272], [5.942, 8.942, 13.506], [9.6, 3.422, 12.418], [5.835, 5.681, 0.87], [9.11, 6.566, 13.735], [6.13, 13.207, 0.737], [6.861, 1.412, 6.203], [4.263, 1.476, 9.279], [11.793, 8.252, 1.804], [11.178, 8.204, 5.602], [1.324, 9.151, 7.96], [2.146, 4.183, 11.034], [0.889, 1.329, 8.74], [3.713, 6.374, 6.932], [5.153, 10.206, 7.3], [6.846, 6.787, 8.414], [10.654, 5.666, 8.866], [0.052, 5.203, 7.897], [13.563, 5.354, 13.981], [0.551, 2.858, 2.577], [3.654, 7.98, 2.695], [3.88, 4.153, 3.796], [12.821, 0.588, 0.64], [2.728, 7.009, 13.407], [7.955, 8.787, 2.526]]}}, "structure_relaxed_by_dft": {"cubic_cell_side_angstrom": 14.222, "positions_angstrom": {"As": [[5.655, 13.409, 5.606], [9.654, 1.758, 8.731], [9.165, 11.521, 5.773], [12.936, 12.136, 6.895], [0.82, 13.247, 6.019], [8.357, 12.726, 7.719], [4.018, 0.438, 3.279], [7.783, 3.319, 8.637], [12.051, 0.193, 7.375], [14.123, 1.311, 6.535], [12.927, 0.028, 12.421], [0.457, 2.13, 0.24], [7.278, 12.091, 4.267], [9.481, 10.545, 13.674], [0.056, 13.779, 3.688], [11.623, 2.367, 4.416], [12.696, 10.72, 11.016], [10.63, 0.31, 5.302], [5.932, 12.498, 7.894], [13.826, 11.979, 12.844], [8.016, 5.008, 1.075], [11.121, 12.417, 10.147], [10.563, 13.528, 12.263], [13.157, 8.837, 0.141], [12.925, 11.196, 0.792], [11.283, 3.497, 8.001]], "Ge": [[5.024, 4.989, 8.599], [1.875, 6.915, 9.05], [7.987, 13.849, 2.604], [7.409, 2.765, 13.507], [6.281, 2.335, 10.268], [2.361, 4.216, 1.894], [1.034, 5.846, 12.351], [0.457, 3.601, 9.574], [9.662, 1.344, 11.183], [8.168, 8.632, 0.168], [9.042, 11.243, 9.515], [8.504, 6.42, 3.092], [3.411, 10.069, 8.912], [5.047, 6.153, 3.074]], "Sb": [[4.688, 2.439, 6.941], [10.905, 5.822, 4.118], [11.244, 8.998, 12.444], [8.225, 5.315, 10.362], [1.087, 11.664, 2.357], [5.158, 11.272, 1.401], [12.03, 12.438, 4.373], [8.648, 8.898, 6.378], [1.96, 4.676, 5.995], [9.742, 3.703, 5.747], [2.357, 8.669, 5.055], [10.201, 2.818, 2.201], [4.073, 12.774, 11.814], [2.639, 0.587, 0.532], [6.622, 8.797, 11.053], [11.824, 5.678, 11.388], [1.302, 6.694, 1.389], [10.468, 10.655, 1.967]], "Se": [[10.128, 13.518, 1.741], [2.347, 0.435, 12.09], [5.934, 4.153, 11.824], [7.812, 2.035, 2.924], [3.198, 11.358, 13.87], [7.144, 11.329, 11.003], [3.672, 2.978, 0.315], [6.77, 6.013, 4.696], [3.651, 12.227, 3.523], [2.515, 12.057, 9.837], [7.335, 0.637, 11.602], [13.951, 7.231, 10.879], [2.907, 1.266, 5.156], [9.659, 9.073, 8.81], [4.005, 8.633, 10.716], [12.806, 3.297, 10.999], [0.721, 6.631, 4.781], [0.265, 9.876, 4.099], [5.939, 8.859, 13.57], [9.741, 3.258, 12.604], [5.692, 5.684, 0.859], [9.124, 6.547, 13.765], [6.309, 13.507, 0.816], [6.822, 1.241, 6.232], [4.313, 1.428, 9.341], [11.79, 8.195, 1.947], [10.926, 8.194, 5.401], [1.391, 9.158, 7.936], [2.23, 4.203, 11.058], [0.985, 1.449, 8.714], [3.71, 6.357, 6.975], [5.258, 10.224, 7.37], [6.81, 6.591, 8.504], [10.673, 5.672, 8.901], [0.075, 5.335, 7.935], [13.719, 5.271, 14.042], [0.457, 2.927, 2.529], [3.681, 8.072, 2.631], [3.854, 4.212, 3.814], [12.732, 0.738, 0.496], [2.706, 7.076, 13.442], [7.833, 8.687, 2.542]]}}, "run_times": ["melt and quench on a learned NEP in LAMMPS, and an anneal on PET-MAD-S 1.6, 6 runs (100 atoms): 1,190 to 1,218 s each on 4 vCPUs (AMD EPYC).", "r²SCAN+rVV10 relaxation in VASP, 6 runs (100 atoms): 751 to 3,841 s each on 16 vCPUs (AMD EPYC).", "r²SCAN response to a field in VASP, 3 runs (100 atoms): 1,718 to 2,807 s each on 16 vCPUs (AMD EPYC, Intel Xeon).", "r²SCAN+rVV10 force constants in VASP, 2 runs (100 atoms): 497 to 682 s each on 16 vCPUs (AMD EPYC).", "r²SCAN+rVV10 elastic constants in VASP, 6 runs (100 atoms): 769 to 1,236 s each on 16 vCPUs (AMD EPYC, Intel Xeon).", "HSE06 levels in VASP, 4 runs (100 atoms): 217 to 424 s each on 16 vCPUs (AMD EPYC).", "r²SCAN optical spectrum in VASP, 4 runs (100 atoms): 470 to 1,241 s each on 16 vCPUs (AMD EPYC).", "r²SCAN+rVV10 force constants in VASP, with no result: 168 s on 16 vCPUs (AMD EPYC).", "r²SCAN response to a field in VASP, with no result: 9,150 s on 16 vCPUs (AMD EPYC)."]}